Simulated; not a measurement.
{"formula": "Ca2Au2Sn3", "space_group": "C2/m", "property": "optical response and colour of a metal", "method": {"name": "r²SCAN", "program": "dft", "known_error": "In our tests on 21 metals, its reflectance near 633 nm missed the measured one by 4 percentage points in the median, but by 19 to 28 in copper, TiN and AuAl₂, and in an earlier test by 38 in VN."}, "notes": ["The spectrum is that of independent particles, without local fields or spin–orbit coupling. The free electrons' damping isn't calculated, but taken as 0.1 eV. The transitions between bands are smeared by 0.1 eV, and their lifetimes, which would smooth peaks and dips, are left out.", "A reflectance is a flat surface's at normal incidence, and the colour is that of its mirror reflection in daylight. They and ε are means over polarisations. The film is free-standing and has that mean ε, and the sunlight is AM1.5G. The sphere is far smaller than the wavelength, and a value for a range is a mean over photon energy.", "r²SCAN puts the filled d bands of Au too high, so any transitions from them begin too low, in a true metal by some tenths of an eV.", "The lowest plasmon is taken as the first energy at which ε₁ rises through zero with an ε₂ under 2, or under 5 if that zero is sharp. The strongest peak of energy loss can lie far higher. Over 8 eV ε₁ often grazes zero, so the plasmon can be many eV wide, and another zero could have counted. Its energy hasn't been tested against measurement.", "The remaining notes are on the crystal's structure and ground state.", "r²SCAN puts grey tin, the reference for Sn, about 0.1 eV per atom too far below white tin, the metal (against the real difference in Mehl et al., arXiv:2010.07168). So a metal's formation energy can be about 0.1 eV too high for each Sn atom, as our fit to measured intermetallics also finds, with a wide scatter. That changes its energy above the hull only where elemental Sn is a competing phase."], "values": {"unscreened_plasma_energy_of_free_electrons_eV": 5.27, "least_unscreened_plasma_energy_over_polarisations_eV": 4.27, "polarisation_of_plasmon_and_onset": "in the direction in which the crystal conducts best", "lowest_plasmon_eV": 12.19, "interband_onset_eV": null, "reflectance_percent": {"450 nm": 58, "550 nm": 60, "633 nm": 62, "650 nm": 62}, "permittivity_at_633_nm": {"ε1": -8.1, "ε2": 17}, "interband_ε2": {"0.5 eV": 78, "0.75 eV": 50, "1 eV": 32, "1.25 eV": 23, "1.5 eV": 21, "2 eV": 16, "3 eV": 11, "5 eV": 5.3}, "plasmonic_quality_−ε1/ε2_at_633_nm": 0.49, "colour_CIELAB": {"L*": 82, "a*": 0, "b*": 2, "C*": 2}, "sunlight_absorbed_by_an_opaque_piece_percent": 34, "daylight_through_a_10_nm_film_percent": 28, "width_of_hyperbolic_range_eV": 0.0, "absorption_of_a_small_sphere_in_water_um2_per_um3": {"400 to 700 nm": 17, "700 to 1350 nm": 5.1}, "mean_interband_ε2_from_800_to_2500_nm": 37}, "structure": {"cell": {"a": 11.025, "b": 4.379, "c": 7.752, "beta": 111.79}, "sites": [["Ca", "4i", 0.3537, 0, 0.1974], ["Au", "4i", 0.3388, 0, 0.7694], ["Sn", "2a", 0, 0, 0], ["Sn", "4i", 0.1163, 0, 0.4442]], "relaxed_in": "r²SCAN", "starting_structure": "a calculated one from the Alexandria database"}, "ground_state": {"method": "r²SCAN", "program": "dft", "energy_above_hull_meV_per_atom": 133, "magnetic_order": "none"}, "notes_on_the_results": {"notes": ["The free electrons' plasma energy is 5.27 eV (6.1 at 42° from c, 5.2 along b and 4.3 at 20° from a). The plasmon is given for light polarised in the direction in which the crystal conducts best. With the transitions between bands, the lowest plasmon lies at 12.19 eV, where that polarisation's ε₁ rises through zero and ε₂, with the free electrons' part, is 0.60.", "For light polarised in the direction in which the crystal conducts best, the ε₂ of the transitions between bands is already over 1 at 0.3 eV, the lowest energy that is looked at, so no onset is given. A clear window, in which it stays under 1 just above the plasmon, is looked for only where the plasmon lies under 5 eV.", "At 633 nm, by axis, ε is −20 + 15i at 42° from c, −3.9 + 17i along b and −0.16 + 18i at 20° from a. Depending on the polarisation, the reflectance runs from 52 to 78%, a contrast of 26 points.", "The absorption of a small sphere of it in water has no strong, clear peak between 0.5 and 5 eV, but rises to 96 μm² per μm³ by 5 eV. The sphere's plasmon needs ε₁ near −3.5 and a small ε₂.", "From 1.45 eV to 1.79 eV, ε₁ is negative for one polarisation and positive for another, and that is the widest of several such stretches. But to count as hyperbolic it has to be larger in size than ε₂ in both, and no such range is 0.05 eV wide. Within that stretch it comes nearest at 1.64 eV, where ε is −29 + 21i at 44° from c and 2.7 + 19i at 22° from a."]}, "run_times": {"this_property": ["r²SCAN single point with independent-particle optics (7 atoms, 400 k-points, 200-point k-mesh for the optics, 111 bands, k·p interpolation between the k-points): 2.6 min on 4 vCPUs (Intel Xeon)."]}}